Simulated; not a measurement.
{"formula": "SmPdSb", "space_group": "P6_3/mmc", "property": "Mössbauer parameters", "of": {"nucleus": "121Sb"}, "method": {"name": "r²SCAN", "program": "our DFT code", "known_error": "In our tests its isomer shifts missed 16 measured ones by 0.5 mm/s on average, and its quadrupole couplings missed 83 measured ones of various elements, three of them Sb's, by 10% in the median."}, "notes": ["The parameters are for atoms at rest. Velocities are for the γ ray of 37.13 keV. The coupling is eQVzz, for the ground level's tabulated quadrupole moment Q of −543 mb (Stone, IAEA, INDC(NDS)-0833, 2021).", "The isomer shift is against InSb, from the density at the nucleus by a straight line that is fitted to the measured shifts of 16 sites. In our tests that line put InSb itself at +0.47 mm/s, and not at zero. How well it ranks similar crystals hasn't been tested. Any hyperfine field from the 4f moments of Sm is left out.", "Spin–orbit coupling is left out, which can move the gradients at and beside Sb. In our tests it moved some heavy elements' by next to nothing, and Bi's in Bi₂Se₃ by over half.", "The remaining notes are on the crystal's structure and ground state.", "A real form can lie above another if it is made at high pressure or temperature. DFT can also misrank two forms, as r²SCAN puts rutile above anatase, and hcp Co above bcc.", "Sm is calculated as trivalent, with its 4f electrons held in the core, so their moment and levels are left out. Its PAW file is pslibrary's, regenerated with an added f projector that was set by agreement with VASP.", "The ground state's values with spin–orbit coupling are our DFT code's without it, plus the changes that VASP finds in r²SCAN, since our DFT code can't add it with our PAW files that hold 4f electrons in the core."], "values": {"sites": {"Sb": {"isomer_shift_mm_per_s": 2.27, "quadrupole_coupling_mm_per_s": 3.26, "Vzz_1e21_V_per_m2": -7.43, "asymmetry": 0, "Vzz_axis": "along c"}}}, "structure": {"cell": {"a": 4.563, "c": 7.886}, "sites": [["Sm", "2a", 0, 0, 0], ["Pd", "2c", "1/3", "2/3", 0.25], ["Sb", "2d", "1/3", "2/3", 0.75]], "relaxed_in": "r²SCAN", "starting_structure": "a calculated one from the Materials Project"}, "ground_state": {"method": "r²SCAN", "program": "our DFT code", "energy_above_hull_meV_per_atom": 73, "magnetic_order_without_4f_moments": "none"}, "notes_on_the_results": {"notes": ["By Löwdin's projections, Sb's valence shell holds 1.49 s and 3.87 p electrons, of which the p orbital along the axis of Vzz holds 1.37 electrons, and the two across it 1.25 each on average. These counts move charge from anions to cations, so they compare only between sites with like neighbours, and to about 0.03 electron. In our tests an imbalance of under 0.2 electron followed the gradient poorly. In a few test crystals an s electron was worth about −19 mm/s of shift, and a p electron +1.", "The remaining notes are on the crystal's structure and ground state.", "The crystal lies 73 meV per atom above another structure of this formula, one built by analogy with a form of YPdSb, in space group F-43m."]}, "run_times": {"this_property": ["Our DFT code, r²SCAN single point with electric field gradients (6 atoms, 3,564 k-points): 10 s on 16 vCPUs (AMD EPYC).", "Our DFT code, r²SCAN single point with electric field gradients (6 atoms, 1,568 k-points): 19 s on 4 vCPUs (AMD EPYC).", "Our DFT code, r²SCAN single point (6 atoms, 847 k-points): 22 s on 4 vCPUs (AMD EPYC).", "Together these used 5.4 vCPU-minutes."]}}